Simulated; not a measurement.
{"material": "amorphous SiO₂/largely crystalline HfO₂ with an oxide layer of 75% Cs and 25% Ga", "family": "dipole layers between amorphous silica and largely crystalline hafnia", "design": {"dopant": "Ga", "codopant": "Cs", "share": 75}, "added_cations_1e14_per_cm2": {"Cs": 5.44, "Ga": 1.81}, "method": "Learned potentials made this structure. NEP89 quenched the two films, and PET-MAD relaxed them, and then, with every mass set to 25 u, melted the middle of the stack at 5000 K, held it at 3200 K for 4.5 ps, cooled it to 1400 K in 9 ps and then to 100 K, and relaxed it. r²SCAN at 500 eV (PAW, Γ point, dipole correction) then relaxed it for up to 12 steps, towards 0.12 eV/Å. Atoms tagged 0 stayed where the potentials put them, and those tagged 2 moved as one body. The undoped stacks' and crystalline oxides' values were calculated beforehand in the DFT code, with the same PAW files. A threshold shift is the vacuum step of a blank, which is the same stack with a layer of HfO₂, less this stack's.", "check_against_measurements": "This method missed its check: for six elements, differences between mean shifts were 0.32 V off, where 0.25 was allowed and predicting no change gives 0.44. That supports a large change's direction, and not its size. The other quantities are unchecked. No measured shift was compared for Cs. No measured shift was compared for Ga.", "limits": "There is no silicon channel, gate metal or fixed charge, and the layer was put at the interface by hand. The potentials have no explicit long-range electrostatics. PET-MAD's energies favour large dipoles more than r²SCAN's do, so it probably exaggerates differences between layers. The slab's free faces can set its gap. The melt's height is fixed by an assumed volume for each oxide, which the added thickness mostly repeats.", "note": "This is one small glass. Its step scatters from glass to glass by 0.6 to 1.2 V, depending on the layer, so only the mean of many is a prediction. A state's shares are as the DFT code divides it among the atoms, and another division would give other shares.", "zero_of_the_shifts": "The blank only adds HfO₂ to HfO₂, which should shift nothing, yet its vacuum step lies 0.26 ± 0.05 V from that of the stack with no layer, for an unknown cause. So the zero of these shifts is unsure by about that much, and those from the blank were mostly more negative than the measured ones.", "threshold_shift_of_all_cells_V": {"mean": -1.679, "standard_error": 0.126, "cells": 123, "mean_from_the_stack_with_no_layer": -1.419}, "r2SCAN": {"vacuum_step_hafnia_less_silica_eV": -0.865, "slab_gap_eV": 3.196, "highest_filled_state_shares": {"Si": 0.0, "O": 0.9, "Hf": 0.0, "Cs": 0.06, "Ga": 0.04}, "lowest_empty_state_shares": {"Si": 0.0, "O": 0.4, "Hf": 0.6, "Cs": 0.0, "Ga": 0.0}, "threshold_shift_V": -0.662, "largest_force_left_eV_per_angstrom": 0.098, "dopants": {"Cs": {"effective_coordination_number": 6.63, "oxygen_bond_angstrom": 3.139, "share_of_its_oxygens_on_Si": 0.6, "share_of_its_oxygens_on_Hf": 0.37}, "Ga": {"effective_coordination_number": 3.56, "oxygen_bond_angstrom": 1.831, "share_of_its_oxygens_on_Si": 0.12, "share_of_its_oxygens_on_Hf": 0.75}}, "Si_O_Si_bridges": 46, "oxygens_on_one_Si": 4, "O_O_bonds": 0}, "structure_from_the_learned_potentials": {"cell_angstrom": [10.5, 10.5, 30.0], "elements": "Si Si O O Si O Si O Si Si O O O O O O Si O O Si O O Si O O O O O Si O O O O Si O O Si Si O O Si O Si Si O O Si Si O O O O O O Si O O O O O O O Si O O Si O Si Si O O Si O O O Hf Hf O Hf Hf O Hf Hf O O O O O O Hf O O O O O O O O O Hf Hf O O O Hf Hf O O O Hf O O O O Hf O Hf O O Hf Hf O Hf Hf Hf Hf O O O O O Hf O Hf O O O O O Hf O O O Hf O Cs Ga Cs Cs Cs Ga Cs O Cs O O O O", "tags": "10101111000111100010000110110000000110011110001110101001110001100001000111221222111212212211122122212112111212222121112212112121112222112121112211111111111111", "positions_angstrom": [[1.43, 3.148, 12.365], [3.743, 7.962, 6.293], [8.941, 8.513, 13.315], [6.683, 7.696, 8.188], [9.074, 7.027, 12.568], [1.161, 7.726, 9.639], [6.0, 9.913, 12.429], [2.723, 5.622, 9.356], [7.82, 4.75, 7.346], [2.595, 2.684, 7.623], [5.491, 1.182, 6.46], [1.208, 9.171, 12.429], [4.93, 5.701, 12.636], [4.731, 0.332, 12.958], [6.063, 10.118, 10.786], [7.615, 5.301, 8.865], [2.109, 6.927, 8.603], [10.08, 1.79, 8.459], [6.092, 6.816, 10.567], [6.416, 6.373, 9.073], [4.412, 10.348, 8.422], [3.906, 3.559, 7.942], [4.159, 0.345, 6.885], [5.646, 8.334, 12.683], [2.592, 4.388, 12.221], [9.396, 4.462, 7.183], [4.776, 2.985, 12.705], [4.227, 1.368, 10.617], [6.806, 7.455, 6.576], [1.114, 6.364, 7.471], [6.284, 1.548, 8.956], [2.072, 2.208, 9.059], [2.573, 7.153, 5.441], [4.028, 4.717, 9.063], [5.128, 5.672, 8.41], [0.546, 3.064, 10.907], [10.048, 8.064, 9.786], [6.64, 1.864, 7.391], [7.368, 5.939, 6.321], [2.46, 1.83, 12.521], [0.254, 10.101, 11.629], [9.961, 6.1, 13.453], [8.886, 10.094, 13.718], [9.496, 8.738, 6.648], [3.752, 9.564, 5.993], [1.523, 3.654, 6.949], [4.008, 1.589, 12.204], [0.67, 1.908, 9.734], [4.605, 4.203, 10.471], [0.493, 5.216, 5.253], [7.264, 10.419, 13.342], [6.892, 3.44, 7.114], [0.959, 0.595, 10.561], [9.544, 8.254, 8.21], [1.056, 6.641, 5.879], [9.372, 7.018, 10.897], [9.712, 9.439, 10.522], [9.716, 0.466, 12.625], [3.296, 7.754, 7.858], [2.926, 1.389, 6.732], [8.011, 1.134, 6.993], [9.405, 10.43, 15.256], [4.196, 4.367, 12.024], [10.473, 7.84, 5.696], [5.292, 7.533, 5.961], [9.605, 1.288, 6.965], [10.063, 10.273, 6.583], [5.241, 0.53, 9.681], [0.107, 3.94, 6.245], [7.954, 8.522, 6.106], [10.096, 2.412, 5.857], [6.044, 6.837, 12.175], [2.592, 0.412, 19.027], [8.27, 8.95, 20.351], [1.699, 3.914, 22.93], [8.419, 0.413, 24.312], [6.76, 2.161, 19.59], [4.417, 7.419, 22.736], [3.172, 0.415, 24.321], [5.833, 2.165, 23.211], [8.247, 2.148, 20.985], [1.509, 9.116, 19.158], [1.462, 2.188, 19.115], [9.67, 3.918, 22.725], [0.253, 2.119, 20.872], [9.668, 0.416, 22.729], [4.468, 2.169, 24.688], [5.512, 9.2, 21.028], [4.418, 0.419, 22.733], [0.586, 5.665, 23.211], [0.2, 4.041, 19.054], [0.962, 1.88, 17.123], [7.882, 0.561, 19.06], [9.667, 7.417, 22.726], [1.698, 7.417, 22.931], [0.01, 0.274, 18.926], [9.716, 2.168, 24.686], [7.276, 9.166, 24.735], [7.276, 5.661, 24.74], [6.618, 9.412, 19.203], [5.833, 9.165, 23.213], [2.724, 7.321, 19.02], [5.423, 3.792, 19.068], [2.025, 2.166, 24.747], [9.528, 7.424, 20.669], [9.365, 0.387, 20.542], [5.626, 7.382, 19.138], [2.026, 9.166, 24.746], [0.285, 9.186, 21.016], [3.17, 7.416, 24.323], [6.948, 0.415, 22.92], [4.418, 3.923, 22.736], [1.698, 0.416, 22.933], [2.686, 3.973, 18.951], [0.585, 2.165, 23.215], [5.491, 2.194, 21.136], [6.699, 5.421, 19.256], [5.53, 5.604, 21.038], [9.717, 9.162, 24.686], [8.422, 7.412, 24.312], [9.395, 3.886, 20.558], [7.275, 2.163, 24.734], [3.984, 0.413, 20.609], [4.163, 7.42, 20.592], [0.584, 9.165, 23.214], [1.569, 5.654, 19.497], [6.948, 3.916, 22.921], [4.391, 7.143, 16.039], [8.314, 5.815, 20.446], [6.956, 5.923, 17.371], [6.945, 7.413, 22.928], [3.17, 3.915, 24.322], [9.717, 5.663, 24.683], [8.421, 3.913, 24.31], [0.302, 5.639, 21.117], [0.186, 7.291, 19.065], [4.468, 5.666, 24.697], [2.995, 9.122, 20.739], [2.025, 5.666, 24.742], [4.072, 3.888, 20.616], [2.999, 5.65, 20.92], [7.953, 3.738, 19.053], [4.47, 9.168, 24.692], [5.831, 5.663, 23.219], [2.956, 2.192, 20.755], [8.333, 3.456, 11.975], [0.193, 0.266, 16.754], [9.541, 3.736, 15.843], [9.347, 7.496, 16.212], [4.093, 4.324, 16.128], [5.792, 7.337, 17.04], [2.177, 7.061, 13.748], [0.491, 3.304, 13.584], [3.872, 10.036, 15.932], [6.724, 8.906, 17.313], [7.499, 6.428, 12.696], [5.357, 0.556, 19.1], [1.168, 9.276, 17.124]]}, "structure_after_r2SCAN": {"cell_angstrom": [10.5, 10.5, 30.0], "elements": "Si Si O O Si O Si O Si Si O O O O O O Si O O Si O O Si O O O O O Si O O O O Si O O Si Si O O Si O Si Si O O Si Si O O O O O O Si O O O O O O O Si O O Si O Si Si O O Si O O O Hf Hf O Hf Hf O Hf Hf O O O O O O Hf O O O O O O O O O Hf Hf O O O Hf Hf O O O Hf O O O O Hf O Hf O O Hf Hf O Hf Hf Hf Hf O O O O O Hf O Hf O O O O O Hf O O O Hf O Cs Ga Cs Cs Cs Ga Cs O Cs O O O O", "tags": "10101111000111100010000110110000000110011110001110101001110001100001000111221222111212212211122122212112111212222121112212112121112222112121112211111111111111", "positions_angstrom": [[1.318, 3.088, 12.314], [3.743, 7.962, 6.293], [8.774, 8.341, 12.968], [6.683, 7.696, 8.188], [8.865, 6.839, 12.299], [1.143, 7.673, 9.666], [5.75, 9.785, 12.324], [2.725, 5.622, 9.356], [7.82, 4.75, 7.346], [2.595, 2.684, 7.623], [5.491, 1.182, 6.46], [1.219, 9.407, 12.617], [4.76, 5.629, 12.577], [4.513, 0.212, 12.873], [5.91, 10.006, 10.707], [7.615, 5.301, 8.865], [2.109, 6.927, 8.603], [10.08, 1.79, 8.459], [5.97, 6.83, 10.524], [6.416, 6.373, 9.073], [4.412, 10.348, 8.422], [3.906, 3.559, 7.942], [4.159, 0.345, 6.885], [5.406, 8.226, 12.642], [2.496, 4.272, 12.083], [9.396, 4.462, 7.183], [4.651, 2.893, 12.691], [4.19, 1.383, 10.575], [6.806, 7.455, 6.576], [1.114, 6.364, 7.471], [6.284, 1.548, 8.956], [2.072, 2.208, 9.059], [2.573, 7.153, 5.441], [4.028, 4.717, 9.063], [5.128, 5.672, 8.41], [0.448, 3.023, 10.872], [10.021, 7.994, 9.75], [6.64, 1.864, 7.391], [7.368, 5.939, 6.321], [2.327, 1.759, 12.46], [0.214, 10.113, 11.671], [9.752, 5.829, 13.072], [8.604, 9.877, 13.455], [9.496, 8.738, 6.648], [3.752, 9.564, 5.993], [1.523, 3.654, 6.949], [3.874, 1.52, 12.152], [0.659, 1.884, 9.713], [4.599, 4.146, 10.449], [0.493, 5.216, 5.253], [7.042, 10.286, 13.136], [6.892, 3.44, 7.114], [0.886, 0.556, 10.527], [9.544, 8.254, 8.21], [1.056, 6.641, 5.879], [9.174, 6.896, 10.647], [9.761, 9.306, 10.596], [9.508, 0.386, 12.547], [3.296, 7.754, 7.858], [2.926, 1.389, 6.732], [8.011, 1.134, 6.993], [8.846, 10.052, 15.036], [4.103, 4.27, 11.983], [10.473, 7.84, 5.696], [5.292, 7.533, 5.961], [9.605, 1.288, 6.965], [10.063, 10.273, 6.583], [5.208, 0.538, 9.658], [0.107, 3.94, 6.245], [7.954, 8.522, 6.106], [10.096, 2.412, 5.857], [5.847, 6.754, 12.118], [1.639, -0.545, 18.521], [7.321, 8.009, 19.668], [0.689, 2.969, 22.283], [7.409, -0.532, 23.665], [5.799, 1.221, 18.93], [3.407, 6.474, 22.09], [2.162, -0.53, 23.675], [4.823, 1.219, 22.564], [7.272, 1.212, 20.331], [0.621, 8.127, 18.599], [0.594, 1.299, 18.616], [8.66, 2.972, 22.079], [-0.722, 1.196, 20.306], [8.658, -0.529, 22.083], [3.458, 1.223, 24.041], [4.561, 8.264, 20.379], [3.408, -0.526, 22.087], [-0.424, 4.72, 22.565], [-0.736, 3.088, 18.452], [0.467, 1.085, 16.606], [6.931, -0.379, 18.416], [8.657, 6.471, 22.08], [0.688, 6.472, 22.285], [-0.906, -0.501, 18.282], [8.706, 1.222, 24.039], [6.266, 8.221, 24.089], [6.265, 4.716, 24.094], [5.668, 8.475, 18.545], [4.823, 8.22, 22.567], [1.798, 6.371, 18.408], [4.474, 2.853, 18.403], [1.015, 1.22, 24.1], [8.55, 6.485, 20.021], [8.408, -0.528, 19.881], [4.697, 6.443, 18.495], [1.016, 8.221, 24.099], [-0.693, 8.265, 20.36], [2.16, 6.47, 23.677], [5.938, -0.53, 22.273], [3.408, 2.977, 22.089], [0.688, -0.53, 22.287], [1.76, 3.089, 18.385], [-0.425, 1.22, 22.568], [4.536, 1.247, 20.482], [5.75, 4.476, 18.56], [4.57, 4.657, 20.378], [8.707, 8.216, 24.039], [7.412, 6.466, 23.666], [8.417, 2.953, 19.916], [6.264, 1.218, 24.088], [3.058, -0.538, 19.983], [3.232, 6.466, 19.954], [-0.426, 8.219, 22.568], [0.62, 4.728, 18.91], [5.938, 2.97, 22.274], [3.441, 6.28, 15.46], [7.348, 4.885, 19.758], [6.065, 5.024, 16.714], [5.934, 6.468, 22.281], [2.16, 2.97, 23.676], [8.707, 4.717, 24.036], [7.411, 2.967, 23.664], [-0.69, 4.702, 20.482], [-0.75, 6.36, 18.442], [3.458, 4.721, 24.051], [2.062, 8.15, 20.158], [1.015, 4.721, 24.096], [3.143, 2.981, 19.977], [2.031, 4.731, 20.336], [7.009, 2.792, 18.392], [3.46, 8.222, 24.045], [4.821, 4.718, 22.572], [2.034, 1.276, 20.162], [8.19, 3.39, 11.682], [-0.391, -0.498, 16.366], [8.83, 2.817, 15.48], [8.479, 6.798, 15.698], [2.734, 3.45, 15.567], [4.882, 6.419, 16.384], [1.832, 6.854, 13.281], [0.439, 3.247, 13.577], [3.047, 9.481, 15.446], [5.805, 7.995, 16.659], [7.299, 6.294, 12.59], [4.399, -0.391, 18.434], [0.4, 8.387, 16.601]]}, "run_times": ["melt and quench of 2 cells with the learned potential PET-MAD, 64 runs (158 atoms): 3,193 to 6,081 s each on 4 vCPUs (AMD EPYC).", "r²SCAN relaxation, 125 runs (158 atoms): 126 to 1,366 s each on 16 vCPUs (AMD EPYC, Intel Xeon).", "HSE06 single point, 4 runs (158 atoms): 643 to 978 s each on 16 vCPUs (AMD EPYC, Intel Xeon)."]}